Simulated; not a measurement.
{"material": "amorphous Zr₆₅N₃₅", "nominal_atomic_percent": {"N": 35.0, "Zr": 65.0}, "how_its_cells_were_made": "The learned potential PET-MAD-S 1.6 cooled 6 melts of about 99 atoms (starting temperature 3600 to 3900 K) at 250 to 760 K/ps, with its pressure corrected to DFT's, to 45% of their starting temperature, and then to 300 K in a few ps. VASP, in r²SCAN at one k-point, without spin, then relaxed each glass's atoms and volume at 0 K. Springs keep nitrogen atoms from pairing while a cell is hot, so a real melt might lose that nitrogen as gas. So fast a quench leaves more disorder than a real glass has, and the composition may really crystallise or unmix.", "cell": "Number 2 of 5. One cell's values scatter about the glass's.", "atoms_in_the_cell": {"N": 36, "Zr": 66}, "structure": {"method": "A learned potential's quench, relaxed in r²SCAN by VASP.", "cubic_cell_side_angstrom": 11.913, "positions_angstrom": {"N": [[8.95, 1.0, 6.17], [0.28, 11.1, 0.71], [5.07, 6.07, 10.64], [8.51, 8.91, 0.99], [7.81, 2.81, 10.35], [9.66, 2.54, 0.89], [10.37, 2.32, 8.94], [6.85, 5.38, 2.4], [2.95, 6.94, 7.22], [11.15, 5.46, 8.7], [4.03, 3.57, 11.42], [1.92, 0.25, 6.1], [9.91, 11.56, 2.22], [9.87, 5.43, 2.03], [8.82, 3.86, 7.46], [0.32, 8.59, 6.87], [2.59, 3.21, 5.03], [9.33, 9.18, 7.85], [8.85, 6.73, 6.56], [11.56, 2.11, 3.53], [8.32, 11.75, 11.41], [1.02, 4.79, 11.37], [1.32, 1.46, 8.84], [10.23, 4.6, 4.69], [2.97, 2.2, 2.34], [1.56, 10.29, 9.84], [2.13, 7.41, 11.0], [10.43, 10.22, 4.72], [1.8, 6.76, 3.24], [5.98, 1.14, 2.67], [9.53, 6.03, 11.03], [2.79, 1.02, 11.66], [4.31, 9.54, 4.0], [5.14, 0.92, 5.62], [5.58, 6.45, 6.49], [8.46, 1.9, 3.58]], "Zr": [[4.06, 7.49, 3.01], [9.91, 7.28, 0.86], [8.5, 10.57, 9.37], [3.81, 11.26, 5.32], [0.31, 3.39, 9.54], [5.4, 10.07, 8.57], [9.29, 4.35, 9.59], [5.23, 1.72, 7.48], [4.77, 1.88, 0.91], [9.95, 3.38, 2.91], [2.92, 5.3, 10.42], [9.62, 1.61, 10.84], [9.11, 10.81, 6.42], [4.24, 7.9, 11.71], [3.71, 4.84, 6.25], [6.44, 9.23, 4.41], [4.88, 6.76, 8.59], [8.86, 9.74, 3.06], [2.56, 4.66, 3.39], [0.57, 10.5, 5.71], [8.13, 0.83, 1.65], [5.75, 5.84, 4.37], [2.04, 3.11, 0.57], [7.07, 5.09, 7.23], [6.63, 0.92, 10.45], [2.24, 2.28, 6.96], [8.06, 4.39, 0.64], [10.35, 8.26, 5.75], [2.42, 11.42, 8.16], [11.35, 1.15, 1.49], [0.04, 6.53, 10.39], [1.53, 7.3, 5.49], [3.28, 2.1, 9.87], [6.95, 10.04, 0.03], [1.53, 1.25, 4.11], [6.93, 7.46, 1.78], [5.23, 10.95, 2.35], [5.02, 5.12, 0.94], [10.02, 10.52, 0.16], [4.27, 8.23, 6.06], [2.25, 11.91, 1.58], [2.24, 9.18, 3.29], [10.26, 5.23, 6.76], [7.33, 8.17, 7.08], [6.8, 3.28, 2.99], [5.94, 3.94, 10.11], [6.98, 0.58, 4.68], [4.38, 2.18, 4.01], [8.66, 3.07, 5.47], [8.3, 1.81, 8.07], [1.17, 9.29, 11.72], [11.63, 10.17, 2.75], [3.82, 11.04, 11.02], [9.5, 7.33, 8.91], [10.19, 0.6, 4.31], [8.64, 6.0, 4.0], [0.26, 3.61, 5.13], [11.05, 4.41, 0.4], [11.35, 1.04, 7.58], [7.16, 6.79, 10.72], [11.48, 9.65, 8.54], [11.55, 6.16, 3.4], [1.7, 6.46, 1.09], [0.86, 0.28, 10.72], [2.35, 8.34, 8.94], [1.29, 5.6, 7.78]]}}, "density": {"method": "The volume that VASP's r²SCAN gave after the learned potential's quench.", "known_error": "Against 31 measured amorphous metals it was 3% high on average, and its root-mean-square error in a change was 9%.", "g_per_cm3": 6.41}, "resistivity": {"method": "Calculated by the Kubo–Greenwood formula, in r²SCAN without spin, by our plane-wave PAW DFT code, at 500 eV on a shifted 3×3×3 mesh. The formula's delta function is broadened to a half-width of 0.1 eV at 1/e of its height. The conductivity is averaged over the axes. The structure is VASP's relaxed one, with no thermal motion, so the temperature enters only by the Fermi function. Spin–orbit coupling, localisation beyond the cell, and a real sample's impurities, voids and surfaces are left out.", "known_error": "It narrowly missed our bar on 93 measured amorphous metals with under 40% of Mn, Fe and Co. It was about 10% low on average, and the root-mean-square error of the logarithm was 26% (32% among films), against 53% for one constant. By a split made afterwards, the 71 that are based on transition metals give 21% against 28%, with 83% of clearly different pairs in the right order, where our bar is 85%. All ten that measure over 300 µΩ cm came out at 0.4 to 0.7 of that. Only one of the 93 held nitrogen, and none was a boride or phosphide of an early transition metal.", "cautions": ["Some of these results are doubtful; see the notes after them."], "at_300_k_microohm_cm": 247.0, "at_other_broadenings_microohm_cm": {"0.05 eV": 249.0, "0.2 eV": 245.0, "0.4 eV": 225.0}, "notes_on_the_results": {"cautions": ["In this cell, Bragg reflections are stronger than in most of our glasses, and such partial order can lower the resistivity.", "The ten checked alloys that were calculated at over 200 µΩ cm came out at 0.5 to 1.4 of their measured values, and mostly too low."]}}, "density_of_states": {"method": "Our sums over the same levels, in r²SCAN without spin, by our plane-wave PAW DFT code, each broadened by exp(−x²/s²) with s = 0.15 eV, and counting both spins.", "known_error": "It wasn't checked against measurements. A measured Sommerfeld coefficient is larger than the bare one, by the electrons' coupling to vibrations and spins.", "at_the_fermi_level_per_ev_and_atom": 0.55}, "run_times": ["r²SCAN ground state and Kubo–Greenwood sums in our DFT code (102 atoms): 157 s on 16 vCPUs (AMD EPYC)."]}